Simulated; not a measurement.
{"formula": "BaPtSb", "space_group": "P-6m2", "property": "surface energy and work function", "of": {"face": "(1 0 -1 0)", "terminations": ["half a plane of Pt, with Sb at 1.31 Å beneath it as cut", "half a plane of Pt, with Ba at 1.32 Å beneath it as cut"]}, "method": {"name": "r²SCAN+rVV10 on a slab", "program": "dft", "known_error": "In our r²SCAN tests, work functions were 0.2 eV too low on average and up to 0.7 (37 faces of 16 crystals), and five elements' mean surface energies within 21% of measurement; compounds' are untested."}, "notes": ["The surface stress is rough: in our test on one face of a metal, it went from 0.8 to 1.9 N/m with the mesh and the thickness.", "The cut leaves half of one plane on each side, and a face that ends in a whole plane can have very different values.", "The cut breaks 13.5 Ba–Pt (3.59 Å), 9.0 Ba–Sb (3.59 Å) and 6.7 Pt–Sb (2.63 Å) bonds per nm², for the two new faces together.", "The slab's two sides differ, so its energy and stress are their means, and any pair of numbers is in the order of the terminations.", "The slab is bare and stoichiometric. A learned potential (PET-OMat) chose its cut and starting positions, from which r²SCAN+rVV10 relaxed it, with its middle held. A reconstruction may have been missed, and no other thickness was tried.", "The values leave out spin–orbit coupling."], "caution": "The crystal's structure or ground state is in some doubt; see the notes after the results.", "values": {"mean_surface_energy_J_per_m2": 1.12, "work_function_eV": [4.85, 3.18], "mean_tensile_surface_stress_averaged_over_directions_N_per_m": 0.0, "outer_atoms_move_out_from_slab_middle_A": [{"Pt": -0.45}, {"Pt": -0.32}]}, "structure": {"cell": {"a": 4.554, "c": 4.896}, "sites": [["Ba", "1a", 0, 0, 0], ["Pt", "1d", "1/3", "2/3", 0.5], ["Sb", "1f", "2/3", "1/3", 0.5]], "relaxed_in": "r²SCAN+rVV10", "starting_structure": "a calculated one from the Materials Project", "slab": {"atoms": 24, "thickness_A": 15.8, "surface_cell": {"a": 6.69, "b": 6.69, "gamma": 85.9}}}, "ground_state": {"method": "r²SCAN+rVV10", "program": "dft", "energy_above_hull_meV_per_atom": 0, "magnetic_order": "none"}, "notes_on_the_results": {"notes": ["Another cut of this face gives 1.11 J/m², as the mean of its two sides.", "Another cut of this face gives 1.07 J/m², as the mean of its two sides.", "The remaining notes are on the crystal's structure and ground state.", "Only estimates put some other structures of this formula higher, so one may still be lower. They rest partly on a stored DFT result in the DFT code's r²SCAN, shifted by a fit to the scale of the DFT code's r²SCAN+rVV10, and partly on a structure that a learned potential relaxed, and DFT didn't."]}, "run_times": {"this_property": ["The learned potential PET-OMat, first guess at the structure, which DFT may not use (3 atoms): 15 s on 4 vCPUs (AMD EPYC).", "The learned potential PET-OMat, screening and relaxations of candidate slabs, 3 runs (at most 112 atoms): from 26 s (1 face) to 2.2 min (12 faces) on 16 vCPUs (AMD EPYC), summing to 3.1 min.", "r²SCAN+rVV10 relaxation in a fixed cell, 5 runs (cell with vacuum): from 28 s (12 atoms, 64 k-points, 5 steps) to 64 s (24 atoms, 36 k-points, 6 steps) on 16 vCPUs (AMD EPYC), summing to 4.0 min.", "r²SCAN+rVV10 single point, 7 runs: from 22 s (12 atoms, 144 k-points, cell with vacuum) to 65 s (24 atoms, 72 k-points, cell with vacuum) on 16 vCPUs (AMD EPYC), summing to 4.5 min.", "r²SCAN+rVV10 single point, 3 runs: from 56 s (3 atoms, 2,448 k-points) to 1.9 min (3 atoms, 3,168 k-points) on 4 vCPUs (AMD EPYC), summing to 4.2 min.", "Together these used 3.4 vCPU-hours.", "These runs were for 5 cuts of its faces together."]}}